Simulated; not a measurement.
{"formula": "Y3RhGa3", "space_group": "C2/m", "property": "electric field gradients and quadrupole couplings", "method": {"name": "r²SCAN", "program": "dft", "known_error": "In our tests on 74 crystals, 83 quadrupole couplings of various elements lay typically 10% from the measured ones, and within 25% four times in five, though small ones can be far off."}, "notes": ["The gradients are for atoms at rest. Vzz is the tensor's principal value of largest size. A coupling is the size of eQVzz/h, for the isotope's tabulated quadrupole moment Q (Stone, IAEA, INDC(NDS)-0833, 2021). A site's number counts its element's sites in the structure's order."], "caution": "Some of these results are doubtful; see the notes after them.", "structure": {"cell": {"a": 10.854, "b": 4.272, "c": 14.098, "beta": 110.08}, "sites": [["Y", "4i", 0.0298, 0, 0.3822], ["Y", "4i", 0.1045, 0, 0.9225], ["Y", "4i", 0.2389, 0, 0.2353], ["Rh", "4i", 0.2547, 0, 0.5946], ["Ga", "4i", 0.3629, 0, 0.4594], ["Ga", "4i", 0.392, 0, 0.9235], ["Ga", "4i", 0.4645, 0, 0.7654]], "relaxed_in": "r²SCAN", "starting_structure": "a calculated one from the Alexandria database"}, "values": {"sites": {"Y1": {"Vzz_1e21_V_per_m2": -3.04, "asymmetry": 0.28}, "Y2": {"Vzz_1e21_V_per_m2": 2.07, "asymmetry": 0.24}, "Y3": {"Vzz_1e21_V_per_m2": -2.58, "asymmetry": 0.22}, "Rh": {"Vzz_1e21_V_per_m2": -7.26, "asymmetry": 0.12}, "Ga1": {"Vzz_1e21_V_per_m2": -5.85, "asymmetry": 0.55, "Vzz_axis": "along b", "isotope": "69Ga", "quadrupole_coupling_size_MHz": 24.2, "highest_NQR_line_MHz": 12.7}, "Ga2": {"Vzz_1e21_V_per_m2": 3.0, "asymmetry": 0.61, "Vzz_axis": "at 29° to its shortest bond (to Ga)", "isotope": "69Ga", "quadrupole_coupling_size_MHz": 12.4, "highest_NQR_line_MHz": 6.59}, "Ga3": {"Vzz_1e21_V_per_m2": 2.89, "asymmetry": 0.47, "Vzz_axis": "towards a neighbouring Ga", "isotope": "69Ga", "quadrupole_coupling_size_MHz": 11.9, "highest_NQR_line_MHz": 6.18}}}, "ground_state": {"method": "r²SCAN", "program": "dft", "energy_above_hull_meV_per_atom": 16, "magnetic_order": "none"}, "notes_on_the_results": {"notes": ["By Löwdin's projections, Ga1's p orbital along the axis of Vzz holds 0.86 electrons, and the two across it 0.78 each on average; Ga2's p orbital along the axis of Vzz holds 0.76 electrons, and the two across it 0.93 each on average; Ga3's p orbital along the axis of Vzz holds 0.79 electrons, and the two across it 0.92 each on average. These counts move charge from anions to cations, so they compare only between sites with like neighbours, and to about 0.03 electron. In our tests an imbalance of under 0.2 electron followed the gradient poorly.", "At Y1, Y2, Y3 and Rh, a coarser mesh of k-points may change the gradient by up to a quarter, or by 0.04 × 10²¹ V/m² where it is small."]}, "run_times": {"this_property": ["r²SCAN single point with electric field gradients, 2 runs (14 atoms): 10 s (288 k-points) and 35 s (735 k-points) on 16 vCPUs (AMD EPYC).", "r²SCAN single point (14 atoms, 288 k-points): 20 s on 16 vCPUs (AMD EPYC).", "Together these used 17 vCPU-minutes."]}}